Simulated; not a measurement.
{"formula": "Bi2Ga4O9", "space_group": "Pbam", "property": "relaxed structure and ground state", "method": {"name": "r²SCANh", "program": "dft", "in_general": "The crystal is relaxed with density functional theory in a plane-wave PAW code, using r²SCANh, a hybrid of r²SCAN with a tenth of exact exchange, with spin. DFT starts from a learned potential's guess (PET-MAD or PET-OMat) where that lies near the starting structure, and from the starting structure too where the guess goes far. A few collinear magnetic orders are tried wherever a moment survives, and the relaxation keeps the starting symmetry unless such an order lowers it. All this is at 0 K, for perfectly ordered crystals, without zero-point energy, spin–orbit coupling, a Hubbard U or long-range dispersion forces. Here r²SCAN relaxes each crystal first and searches its magnetic orders. r²SCANh then relaxes it again on a coarser k-mesh, and its energy is corrected to the usual mesh by the change that r²SCAN shows between the two. That leaves an error of about 2 meV per atom in an insulator, and up to 20 in a metal. Where both functionals give a crystal no moments and a gap of over 0.15 eV, and r²SCAN shows that the coarser mesh displaces its structure, that is corrected in the same way.", "caveats": ["Spin–orbit coupling, which is left out, may narrow this gap. In our tests on 266 insulators with bismuth, pooled over methods from PBE and r²SCAN to hybrids and G₀W₀, it took 0.45 eV off the gap in the median, and up to 1.7."]}, "structure": {"cell": {"a": 7.955, "b": 8.285, "c": 5.886}, "sites": [["Bi", "4g", 0.1757, 0.3296, 0], ["Ga", "4e", 0, 0, 0.2583], ["Ga", "4h", 0.1494, 0.6629, 0.5], ["O", "2d", 0, 0.5, 0.5], ["O", "4g", 0.1467, 0.0691, 0], ["O", "4h", 0.1322, 0.0924, 0.5], ["O", "8i", 0.1308, 0.7932, 0.2436]], "relaxed_in": "r²SCANh", "starting_structure": "a measured one from the Crystallography Open Database", "before_relaxation": {"space_group": "Pbam", "cell": {"a": 7.93, "b": 8.305, "c": 5.898}, "sites": [["Bi", "4g", 0.1744, 0.3284, 0], ["Ga", "4e", 0, 0, 0.2588], ["Ga", "4h", 0.1482, 0.6622, 0.5], ["O", "2d", 0, 0.5, 0.5], ["O", "4g", 0.1471, 0.0722, 0], ["O", "4h", 0.1341, 0.0935, 0.5], ["O", "8i", 0.1305, 0.7922, 0.2432]]}}, "values": {"volume_Å3_per_atom": 12.93, "density_g_per_cm3": 7.2, "formation_energy_eV_per_atom": -1.847, "band_gap_eV": 4.19, "least_direct_gap_eV": 4.23, "magnetic_order": "none"}, "measured": ["Measured at 300 K: a = 7.930 Å, b = 8.305 Å and c = 5.898 Å (Liu et al., Inorganic Chemistry, 2015; COD 4342602). The relaxed volume is 0.1% smaller. In the measured cell, the relaxed fractional coordinates put every atom within 0.03 Å of its measured place."], "notes_on_the_results": {"notes": ["Relaxed Bi₂Ga₄O₉: space group Pbam, 30 atoms in the primitive cell, 12.93 Å³ per atom, 7.20 g/cm³", "Neighbours: Bi has 6 O (3 at 2.13 to 2.17, 1 at 2.44 and 2 at 3.01 Å) [4 more O at 3.55 to 3.56 Å]. Ga1 has 6 O (2 at 1.93, 2 at 2.00 and 2 at 2.01 Å) [GaO₆ octahedron, angles 81 to 97°]. Ga2 has 4 O (1 at 1.80, 1 at 1.83 and 2 at 1.86 Å) [GaO₄ tetrahedron, angles 105 to 113°]. O1 has 2 Ga at 1.80 Å (180° apart). O2 has 2 Ga at 2.00 Å and 2 Bi at 2.17 and 2.44 Å. O3 has 3 Ga (1 at 1.83 and 2 at 1.93 Å). O4 has 2 Ga at 1.86 and 2.01 Å and 2 Bi at 2.13 and 3.01 Å. The shortest Ga–Ga distance is 2.85 Å, Bi–Ga 3.31 Å and Bi–Bi 3.97 Å.", "Formation energy: −1.847 eV per atom, from rhombohedral Bi (space group R-3m), α-Ga (space group Cmce) and O₂ molecules.", "Magnetism: no moments.", "r²SCAN had relaxed the crystal to 13.03 Å³ per atom.", "Band gap (r²SCANh): 4.19 eV, indirect, from a point near k = (0, 0.22, 0) to the zone-boundary point k = (0, 0, 0.5). The least direct gap is 4.23 eV, at the zone-boundary point k = (0, 0, 0.5). Spin–orbit coupling, which is left out, may narrow this gap. In our tests on 266 insulators with bismuth, pooled over methods from PBE and r²SCAN to hybrids and G₀W₀, it took 0.45 eV off the gap in the median, and up to 1.7. On this structure r²SCAN's gap is 3.47 eV, and its least direct gap is 3.51 eV. Here k is in the reciprocal axes of the conventional cell."]}, "run_times": {"this_calculation": ["r²SCAN single point, 4 runs (30 atoms): from 11 s (12 k-points) to 35 s (120 k-points) on 4 vCPUs, summing to 88 s.", "r²SCAN relaxation (30 atoms, 24 k-points, 5 steps): 17 s on 4 vCPUs (AMD EPYC 9R45).", "r²SCANh relaxation (30 atoms, 12 k-points, 5 steps): 82 s on 16 vCPUs (AMD EPYC).", "r²SCAN single point with band energies, 2 runs (30 atoms, 24 k-points): 17 s (bands at 7 k-points) and 34 s (bands at 56 k-points) on 4 vCPUs.", "r²SCAN single point with band energies (30 atoms, 24 k-points, bands at 18 k-points): 7 s on 16 vCPUs (AMD EPYC).", "r²SCANh single point with band energies (30 atoms, 16 k-points, bands at 2 k-points): 85 s on 16 vCPUs (AMD EPYC).", "Together these used 57 vCPU-minutes."]}}